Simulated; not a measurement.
{"formula": "Cs2CoSiO4", "space_group": "Cmc2_1", "property": "Bader charges", "method": {"name": "r²SCAN+U (U = 2.3 eV on Co), with Bader's analysis of the density", "program": "our DFT code", "known_error": "In our tests on over 100 crystals, our DFT code's and VASP's mean charges of an element differed by 0.01 e in the median, and by about 0.3 e at most, in perchlorates, where our DFT code's match a calculation with all the electrons."}, "notes": ["A Bader charge is not an oxidation state: in a salt it's usually smaller, and in an alloy it also counts how the atoms share the space.", "Our own script averages the atoms' charges, and gives any maximum of the density on a bond between two like atoms of a non-metal or metalloid to those atoms.", "The remaining notes are on the crystal's structure and ground state.", "In our tests on oxides, the gap in r²SCAN with a U missed measured ones by 0.5 eV on average, and was about as often too wide as too narrow.", "r²SCAN+U can choose the wrong magnetic order, or give one to a crystal that really has none."], "values": {"mean_charges_e": {"Cs": 0.86, "Co": 1.31, "Si": 3.29, "O": -1.58}, "mean_basin_volumes_Å3": {"Cs": 33.3, "Co": 11.5, "Si": 2.9, "O": 16.9}}, "structure": {"cell": {"a": 5.84, "b": 12.488, "c": 8.148}, "sites": [["Cs", "4a", 0, 0.0742, 0], ["Cs", "4a", 0, 0.4068, 0.8536], ["Co", "4a", 0, 0.2069, 0.5788], ["Si", "4a", 0, 0.3025, 0.2929], ["O", "4a", 0, 0.1731, 0.3347], ["O", "4a", 0, 0.3554, 0.479], ["O", "8b", 0.2277, 0.3408, 0.1925]], "relaxed_in": "r²SCAN+U (U = 2.3 eV on Co)", "starting_structure": "a measured one from the Crystallography Open Database"}, "ground_state": {"method": "r²SCAN+U", "program": "our DFT code", "energy_above_hull_meV_per_atom": 0, "magnetic_order": "antiferromagnetic"}, "run_times": {"this_property": ["Our DFT code, r²SCAN+U single point with Bader charges (32 atoms, 96 k-points, spin-polarised): 94 s on 16 vCPUs (AMD EPYC)."]}}